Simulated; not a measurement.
{"formula": "Al2S3", "space_group": "Fddd", "property": "Bader charges", "method": {"name": "r²SCAN, with Bader's analysis of the density", "program": "our DFT code", "known_error": "In our tests on over 100 crystals, our DFT code's and VASP's mean charges of an element differed by 0.01 e in the median, and by about 0.3 e at most, in perchlorates, where our DFT code's match a calculation with all the electrons."}, "notes": ["A Bader charge is not an oxidation state: in a salt it's usually smaller, and in an alloy it also counts how the atoms share the space.", "Our own script averages the atoms' charges, and gives any maximum of the density on a bond between two like atoms of a non-metal or metalloid to those atoms.", "The remaining notes are on the crystal's structure and ground state.", "The gap in r²SCAN is typically 20 to 30% too narrow, by our tests."], "caution": "The crystal's structure or ground state is in some doubt; see the notes after the results.", "structure": {"origin_choice": 2, "cell": {"a": 6.937, "b": 9.918, "c": 20.822}, "sites": [["Al", "16g", 0.125, 0.125, 0.0473], ["Al", "16g", 0.125, 0.125, 0.3749], ["S", "16e", 0.3725, 0.125, 0.125], ["S", "32h", 0.1178, 0.3625, 0.2049]], "relaxed_in": "r²SCAN", "starting_structure": "a calculated one from the Open Quantum Materials Database"}, "values": {"mean_charges_e": {"Al": 2.37, "S": -1.58}, "mean_basin_volumes_Å3": {"Al": 4.7, "S": 26.7}}, "ground_state": {"method": "r²SCAN", "program": "our DFT code", "energy_above_hull_meV_per_atom": 56, "magnetic_order": "none"}, "notes_on_the_results": {"notes": ["The remaining notes are on the crystal's structure and ground state.", "The crystal lies 56 meV per atom above another structure of this formula, one from the Materials Project in space group I4_1/amd."]}, "run_times": {"this_property": ["Our DFT code, r²SCAN single point with Bader charges (20 atoms, 135 k-points): 8 s on 16 vCPUs (AMD EPYC)."]}}